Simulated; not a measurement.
{"formula": "Cu2MgO4", "space_group": "I4_1/a", "property": "Seebeck coefficient against doping and temperature", "of": {"carriers": "electrons"}, "method": {"name": "Boltzmann equation at a constant relaxation time, on r²SCAN's bands with spin–orbit coupling", "program": "The DFT code and BoltzTraP2 26.3.1", "known_error": "In our tests on 18 doped crystals with gaps under 1 eV in r²SCAN, it missed 76 measured coefficients by 24 μV/K in the median, and nine in ten by under 100."}, "notes": ["BoltzTraP2 interpolated the bands from 105 k-points that symmetry leaves distinct, and misses further points near the edges by about 1 meV.", "Each mass is that of one parabolic band with as many electrons and the same conductivity or Seebeck coefficient. Those are of the electrons alone, and count the undoped crystal's own among them.", "The values without an axis are for grains of all orientations side by side.", "While one sign of carrier conducts, the coefficient depends on how the relaxation time changes with energy, and not on its length. The second set of values has scattering in proportion to the density of states, which in doped crystals missed measurements by more, nearly always falling short, and sometimes had the wrong sign.", "The highest power factor is sought among the dopings of 10¹⁷ to 10²¹ per cm³ that give the coefficient the carriers' own sign, and leave the Fermi level within 0.5 eV of the gap.", "Doping only moves the Fermi level in the static crystal's bands, which is crude at 10²¹ per cm³. Phonon drag and polarons are left out, and whether the crystal can be so doped or so heated isn't calculated.", "The remaining notes are on the crystal's structure and ground state.", "In our tests on oxides and fluorides of Cu or Ag that is beyond divalent, the gap in r²SCAN was typically 45 to 65% narrower than HSE06's, which may itself be too wide."], "caution": "Some of these results are doubtful; see the notes after them.", "structure": {"origin_choice": 2, "cell": {"a": 5.368, "c": 9.313}, "sites": [["Cu", "8c", 0, 0, 0], ["Mg", "4b", 0, 0.25, 0.625], ["O", "16f", 0.1569, 0.0468, 0.8272]], "relaxed_in": "r²SCAN", "starting_structure": "a calculated one from the Materials Project"}, "values": {"net_doping_per_cm3": [1e+18, 1e+19, 1e+20, 1e+21], "seebeck_coefficient_microvolt_per_K": {"300 K": [-592, -394, -202, -58], "600 K": [-669, -477, -281, -108], "900 K": [-412, -485, -328, -143]}, "seebeck_coefficient_with_scattering_by_density_of_states_microvolt_per_K": {"300 K": [-550, -353, -167, -34], "600 K": [-630, -434, -239, -69], "900 K": [-530, -465, -281, -97]}, "seebeck_coefficient_by_axis_microvolt_per_K": {"a": {"300 K": [-588, -390, -198, -54], "600 K": [-663, -470, -275, -101], "900 K": [-421, -480, -320, -135]}, "c": {"300 K": [-614, -416, -223, -72], "600 K": [-692, -504, -308, -130], "900 K": [-381, -503, -356, -168]}}, "conductivity_over_relaxation_time_1e18_per_ohm_m_s": {"300 K": [0.015, 0.15, 1.5, 14], "600 K": [0.014, 0.14, 1.4, 13], "900 K": [0.065, 0.15, 1.3, 12]}, "conductivity_over_relaxation_time_by_axis_1e18_per_ohm_m_s": {"a": {"300 K": [0.019, 0.18, 1.8, 16], "600 K": [0.017, 0.17, 1.7, 15], "900 K": [0.076, 0.18, 1.5, 14]}, "c": {"300 K": [0.0067, 0.067, 0.71, 9.0], "600 K": [0.0081, 0.08, 0.81, 9.2], "900 K": [0.044, 0.099, 0.86, 9.1]}}, "undoped_seebeck_coefficient_microvolt_per_K": {"600 K": -477, "900 K": -376}, "undoped_seebeck_coefficient_with_scattering_by_density_of_states_microvolt_per_K": {"600 K": -782, "900 K": -535}, "undoped_seebeck_coefficient_by_axis_microvolt_per_K": {"a": {"600 K": -527, "900 K": -388}, "c": {"600 K": -298, "900 K": -334}}, "undoped_conductivity_over_relaxation_time_1e18_per_ohm_m_s": {"600 K": 0.0019, "900 K": 0.06}, "undoped_conductivity_over_relaxation_time_by_axis_1e18_per_ohm_m_s": {"a": {"600 K": 0.0022, "900 K": 0.069}, "c": {"600 K": 0.0012, "900 K": 0.041}}, "undoped_carriers_of_each_sign_per_cm3": {"600 K": 1.1e+17, "900 K": 3.7e+18}, "fermi_level_above_the_conduction_band_bottom_eV": {"300 K": [-0.11, -0.05, 0.02, 0.17], "600 K": [-0.28, -0.16, -0.04, 0.15], "900 K": [-0.36, -0.28, -0.11, 0.12]}, "conductivity_mass_in_electron_masses": {"300 K": [1.9, 1.9, 1.9, 2.1], "600 K": [2.0, 2.0, 2.0, 2.1], "900 K": [2.1, 2.1, 2.1, 2.3]}, "seebeck_mass_in_electron_masses": {"300 K": [2.1, 2.1, 2.1, 2.0], "600 K": [2.0, 2.0, 2.0, 2.0], "900 K": [2.0, 2.0, 2.0, 1.9]}, "highest_power_factor_over_relaxation_time_1e10_W_per_m_K2_s": {"300 K": 6.5, "600 K": 16, "900 K": 25}, "doping_at_that_power_factor_per_cm3": {"300 K": 2e+20, "600 K": 5e+20, "900 K": 8e+20}, "seebeck_coefficient_at_that_power_factor_microvolt_per_K": {"300 K": -142, "600 K": -148, "900 K": -160}, "gap_of_these_bands_eV": 0.92}, "ground_state": {"method": "r²SCAN", "program": "dft", "energy_above_hull_meV_per_atom": 12, "magnetic_order": "none"}, "notes_on_the_results": {"notes": ["The undoped crystal's own electrons and holes change the coefficient by 10 μV/K or more up to 10¹⁹ per cm³ at 900 K, and the second set's often at heavier doping and lower temperature too. Those values hang on the gap, and on giving electrons and holes the same relaxation time. r²SCAN usually makes a gap too narrow.", "The bands have a gap of 0.92 eV, against a gap of 0.92 eV without spin–orbit coupling.", "Within 0.3 eV of their bottom, the conduction bands have minima at Γ (one valley).", "The undoped values hang on the gap, and the coefficient above all on the assumption that electrons and holes have the same relaxation time. At 300 K the gap is too wide for the sums to give them.", "The remaining notes are on the crystal's structure and ground state.", "The crystal's relaxation moved far from the starting structure."]}, "run_times": {"this_property": ["r²SCAN+SOC single point with band energies, 2 runs (14 atoms, 128 k-points): 15 s (bands at 48 k-points) and 22 s (bands at 97 k-points) on 16 vCPUs (AMD EPYC).", "BoltzTraP2, band interpolation and Boltzmann transport (14 atoms, 14 bands, 105 irreducible k-points): 8 s on 4 vCPUs (Intel Xeon).", "BoltzTraP2, band interpolation and search for valleys (14 atoms, 14 bands, 105 irreducible k-points): 2 s on 4 vCPUs (Intel Xeon).", "Together these used 11 vCPU-minutes."]}}